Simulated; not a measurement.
{"formula": "BaPd2", "space_group": "Fd-3m", "property": "surface energy and work function", "of": {"face": "(1 1 0)", "terminations": ["Pd, with BaPd at 1.42 Å beneath it as cut", "BaPd, with Pd at 1.42 Å beneath it as cut"]}, "method": {"name": "r²SCAN on a slab", "program": "dft", "known_error": "In our r²SCAN tests, work functions were 0.2 eV too low on average and up to 0.7 (37 faces of 16 crystals), and five elements' mean surface energies within 21% of measurement; compounds' are untested."}, "notes": ["Those differ slightly, which adds to the error of any difference between the runs, and can by itself fail a check.", "The surface stress is rough: in our test on one face of a metal, it went from 0.8 to 1.9 N/m with the mesh and the thickness.", "The cut breaks 30.8 Ba–Pd (3.32 Å), 13.2 Pd–Pd (2.83 Å) and 4.4 Ba–Ba (3.47 Å) bonds per nm², for the two new faces together.", "The slab's two sides differ, so its energy and stress are their means, and any pair of numbers is in the order of the terminations.", "The slab is bare and stoichiometric. A learned potential (PET-OMat) chose its cut and starting positions, from which r²SCAN relaxed it, with its middle held. A reconstruction may have been missed, and no other thickness was tried."], "structure": {"origin_choice": 2, "cell": {"a": 8.013}, "sites": [["Ba", "8a", 0.125, 0.125, 0.125], ["Pd", "16d", 0.5, 0.5, 0.5]], "relaxed_in": "r²SCAN", "starting_structure": "a calculated one from the Materials Project", "slab": {"atoms": 30, "thickness_A": 14.2, "surface_cell": {"a": 5.67, "b": 8.01, "gamma": 90.0}}}, "values": {"mean_surface_energy_J_per_m2": 1.05, "work_function_eV": [3.31, 2.16], "mean_tensile_surface_stress_averaged_over_directions_N_per_m": 0.6, "outer_atoms_move_out_from_slab_middle_A": [{"Pd": -0.23}, {"Ba": 0.17, "Pd": -0.23}]}, "ground_state": {"method": "r²SCAN", "program": "dft", "energy_above_hull_meV_per_atom": 0, "magnetic_order": "none"}, "notes_on_the_results": {"notes": ["Another cut of this face gives 1.01 J/m²."]}, "run_times": {"this_property": ["The learned potential PET-OMat, first guess at the structure, which DFT may not use (6 atoms): 9 s on 4 vCPUs (AMD EPYC).", "The learned potential PET-OMat, screening and relaxations of candidate slabs, 3 runs (at most 112 atoms): from 36 s (1 face) to 1.9 min (7 faces) on 16 vCPUs, summing to 3.4 min.", "r²SCAN relaxation in a fixed cell (18 atoms, 49 k-points, cell with vacuum, 4 steps): 74 s on 16 vCPUs (AMD EPYC).", "r²SCAN single point (18 atoms, 100 k-points, cell with vacuum): 40 s on 16 vCPUs (AMD EPYC).", "r²SCAN single point, 3 runs (6 atoms): from 61 s (1,500 k-points) to 1.8 min (1,610 k-points) on 4 vCPUs (AMD EPYC), summing to 4.0 min.", "r²SCAN single point, 9 runs: from 25 s (12 atoms, 833 k-points) to 92 s (48 atoms, 50 k-points, cell with vacuum) on 16 vCPUs (AMD EPYC), summing to 9.1 min.", "r²SCAN relaxation in a fixed cell, 6 runs (cell with vacuum): from 45 s (24 atoms, 49 k-points, 4 steps) to 1.7 min (48 atoms, 28 k-points, 4 steps) on 16 vCPUs (AMD EPYC), summing to 6.5 min.", "Together these used 5.9 vCPU-hours.", "These runs were for 7 cuts of its faces together."]}}